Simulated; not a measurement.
{"series": "Ti adatoms on graphene, under strain", "what_changes": "the biaxial strain", "about": "These values are gathered from the members' own records, and the series may have further members that aren't given here. A pair of members is compared in the methods that have both. The methods disagree on it if two put it in opposite orders, each by more than any stated margin, and it's otherwise too close to tell if one is within that margin. Signs are counted likewise. A percentage is null where the mean size is within the margin. Agreement between methods doesn't show that they're right.", "quantities": [{"quantity": "barrier for hopping, in the easiest direction, in eV", "methods_and_checks": ["Plane-wave PAW in the DFT code. Sites and paths were searched on a learned potential that was corrected to each member's first method, and were converged in every semilocal one, while any hybrid's values are single points. A barrier for hopping is the highest saddle on the lowest route that was found from the adatom's lowest site to a copy of it, less that site's energy. On flat faces, mostly of metals, r²SCAN+rVV10's barriers have a median error of 26% against 87 measurements, which misses our mark of 20%. Only 9 of them weren't on metals."], "members": [{"member": "no strain", "note": "Its own record lists a doubt.", "r²SCAN+rVV10": 0.328}, {"member": "1.5% of biaxial tension", "note": "Its own record lists a doubt.", "r²SCAN+rVV10": 0.381}, {"member": "3% of biaxial tension", "note": "Its own record lists a doubt.", "r²SCAN+rVV10": 0.45}]}, {"quantity": "adsorption energy, in eV", "methods_and_checks": ["Plane-wave PAW in the DFT code. Sites and paths were searched on a learned potential that was corrected to each member's first method, and were converged in every semilocal one, while any hybrid's values are single points. An adsorption energy is from the clean slab and the free atom, and is negative where the atom binds. Against 26 measured adsorption energies of metal atoms, nearly all on metals, r²SCAN+rVV10's median error is 26% (0.53 eV; always guessing the measured median gives 15%), and it binds too strongly in 21. That misses our mark of 10%."], "members": [{"member": "no strain", "note": "Its own record lists a doubt.", "r²SCAN+rVV10": -1.473}, {"member": "1.5% of biaxial tension", "note": "Its own record lists a doubt.", "r²SCAN+rVV10": -1.631}, {"member": "3% of biaxial tension", "note": "Its own record lists a doubt.", "r²SCAN+rVV10": -1.805}]}]}